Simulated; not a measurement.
{"formula": "W2SeS3", "space_group": "Pm", "property": "point defect", "of": {"defect": "Eu on W's site", "site": ["W", "1a", 0, 0, 0]}, "method": {"name": "r²SCAN+rVV10 supercell at one k-point, searched from several starting structures in PBEsol, corrected for its size, and set against HSE06's band edges", "program": "VASP 6.6.1, with our DFT code for the band edges and the permittivity, and pydefect 0.10.1 for the correction", "known_error": "Levels of a 4f shell weren't checked against measurement, but in r²SCAN Eu's lay 1.1 and 2.9 eV nearer the valence band, in two crystals, than an empirical model of spectra puts them; formation energies were 0.5 eV off for Schottky and Frenkel pairs, nearly all in halides, and a like calculation of neutral oxygen vacancies was 0.8 eV off."}, "notes": ["Charges from +1 to −3 were calculated, in a supercell of 48 atoms whose images lie 9.7 Å apart. There, at one mean-value k-point, away from Γ, VASP relaxed 17 defect structures with PBEsol, and then, with r²SCAN+rVV10, the best at each charge that the defect held. A relaxation stops, often at its first step in the second functional, once it is predicted to gain under 4 meV more in the first or 8 meV in the second, and that gain is counted. One that runs out of steps may have up to 50 meV left. The size correction (after Kumagai and Oba) uses a static permittivity of 5.7 to 13.7 by axis. Of two sites it is on the one that is lowest at a charge of −1, by 0.12 eV in PBEsol. Its other charges were started only there, and on another site its levels may differ.", "The remaining notes are on the crystal's structure and ground state.", "The gap in r²SCAN+rVV10 is typically 20 to 30% too narrow, by our tests.", "With spin–orbit coupling a gap in r²SCAN+rVV10 is usually too narrow, so it needn't be nearer the real one than the gap without."], "caution": "Some of these results are doubtful; see the notes after them.", "structure": {"cell": {"a": 5.544, "b": 3.204, "c": 7.343, "beta": 120.31}, "sites": [["W", "1a", 0, 0, 0], ["W", "1b", 0.4943, 0.5, 0.9994], ["Se", "1a", 0.8442, 0, 0.2696], ["S", "1a", 0.5032, 0, 0.758], ["S", "1b", -0.0016, 0.5, 0.7539], ["S", "1b", 0.3274, 0.5, 0.2443]], "relaxed_in": "r²SCAN+rVV10", "starting_structure": "a calculated one from the Open Quantum Materials Database"}, "values": {"host_band_gap_eV": 1.54, "stable_charges": [0, -1, -2, -3], "transition_levels": [{"charges": "0/-1", "above_valence_band_eV": 0.18, "below_conduction_band_eV": 1.36}, {"charges": "-1/-2", "above_valence_band_eV": 0.69, "below_conduction_band_eV": 0.85}, {"charges": "-2/-3", "above_valence_band_eV": 1.53, "below_conduction_band_eV": 0.0}], "formation_energy_with_fermi_level_at_valence_band_top_eV": {"+1": 5.42, "0": 4.98, "-1": 5.15, "-2": 5.84, "-3": 7.37}, "formation_energy_with_fermi_level_in_mid_gap_eV": 4.3, "growth_for_these_energies": {"favours_the_defect": "most", "chemical_potentials_from_elements_at_0_K_eV": {"Eu": -4.95, "W": -1.84}, "in_equilibrium_with": ["solid WS₂ from the Materials Project", "solid EuSe₂ (structure by analogy)"]}, "unpaired_electrons": {"0": 5, "-1": 6, "-2": 7, "-3": 8}, "capture_of_a_carrier": {"charge_before": -1, "captures": "electron", "zero_phonon_line_eV": 0.85, "relaxation_energy_eV": 0.02, "mean_phonon_energy_meV": null, "huang_rhys_factor": null, "classical_barrier_to_nonradiative_capture_eV": null, "emission_peak_if_radiative_eV": 0.83, "emission_width_at_300_K_eV": 0.08}}, "ground_state": {"method": "r²SCAN+rVV10", "program": "our DFT code", "energy_above_hull_meV_per_atom": 3, "magnetic_order": "none"}, "notes_on_the_results": {"notes": ["Aligned by the mean electrostatic potential, HSE06's valence-band top lies 0.22 eV below r²SCAN+rVV10's, and its conduction-band bottom 0.18 eV above r²SCAN+rVV10's, whose gap is 1.13 eV with the supercell's settings. These values leave out spin–orbit coupling, which narrows the ground state's gap by 0.13 eV. Unless it is said below, a deep level stays put while those edges move, so its depth changes by that edge's shift.", "No positive state was found to be stable in the gap (though the crossing (+1/0) lies only 0.45 eV inside the valence band).", "At a charge of −1, with six unpaired electrons and 93% of the atoms' spin on one Eu, it has 5 S at 2.60 to 2.67 Å and 1 Se at 2.77 Å, where W had 5 S at 2.41 Å and 1 Se at 2.53 Å. At a charge of −2, with seven unpaired electrons and 92% of the atoms' spin on one Eu, it has 5 S at 2.60 to 2.67 Å and 1 Se at 2.77 Å, where W had 5 S at 2.41 Å and 1 Se at 2.53 Å. At a charge of 0, with five unpaired electrons and 83% of the atoms' spin on one Eu, it has 5 S at 2.58 to 2.70 Å and 1 Se at 2.80 Å, where W had 5 S at 2.41 Å and 1 Se at 2.53 Å, and lies 0.4 Å off the site. At a charge of −3, with eight unpaired electrons and 84% of the atoms' spin on one Eu, it has 5 S at 2.64 Å and 1 Se at 2.75 Å, where W had 5 S at 2.41 Å and 1 Se at 2.53 Å.", "These energies put the crystal 3 meV per atom above its competing phases of other formulas, which is within the functional's error, so it is taken as level with them, which narrows the chemical potentials' range or fixes them.", "At a charge of −1 the defect can capture an electron from the conduction-band bottom, which frees 0.85 eV. The atoms then move, by 0.7 amu^½ Å in mass-weighted distance, and give 0.02 eV to phonons, so the emission peaks at 0.83 eV. They relax too little within the cell for the phonons' energy to be told from noise, but by a classical estimate the band is 0.08 eV wide at half its height at 300 K. As it came, that energy is 26 meV, for a Huang–Rhys factor of 0.8, which is only for information. The two states' parabolas cross 8.7 eV up, which is the classical barrier to capture without light. Any error in HSE06's gap passes into these energies. This isn't the light of a transition within Eu's own d or f shells, which wasn't calculated. With so little relaxation the barrier can't be told from noise either. In our tests in GaN, this method's emission peaks were 0.15 to 0.9 eV too low.", "Where Eu has a partly filled d or f shell, its levels are less sure, since r²SCAN misplaces such a shell. Spin–orbit coupling is left out, though it is strong in the f shell of Eu. That near the conduction-band bottom, and at so high a charge, (−2/−3) may not lie in the gap at all, given the error of the correction for the cell's size.", "At a charge of +1, where it isn't stable, the last carriers may be the band's own, which only so small a cell holds near the defect. The size correction reaches 1.5 eV, so the energy at a charge of −3 is less sure. The level (−2/−3) lies inside r²SCAN's own conduction band, and would leave the gap if it moved with that edge to HSE06's. Each charge's spin was set by Hund's rule. Only the nearest neighbours are listed, so longer bonds may be left out.", "The remaining notes are on the crystal's structure and ground state.", "The crystal's relaxation moved far from the starting structure."]}, "run_times": {"this_property": ["Our DFT code, r²SCAN single point, 2 runs (6 atoms): 7 s (72 k-points) and 13 s (320 k-points) on 4 vCPUs (AMD EPYC).", "Our DFT code, r²SCAN single point with band energies, 3 runs (6 atoms): from 6 s (180 k-points, bands at 4 k-points) to 18 s (72 k-points, bands at 165 k-points) on 4 vCPUs (AMD EPYC), summing to 33 s.", "Our DFT code, HSE06 single point with band energies (6 atoms, 144 k-points, bands at 3 k-points): 67 s on 16 vCPUs (AMD EPYC).", "Our DFT code, r²SCAN DFPT Γ-point phonons, permittivity and Born charges with their ground state (6 atoms, 140 k-points, further k-points of its own for the field's response): 30 s on 16 vCPUs (AMD EPYC).", "pydefect, finite-size charge corrections, 19 runs: 2 to 3 s each on 4 vCPUs, summing to 42 s.", "Its runs, timed or not, include those on the perfect crystal, and any on an element, but not those behind its hull of competing phases."]}}